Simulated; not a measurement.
{"formula": "KMnNpO6", "space_group": "P312", "property": "relaxed structure and formation energy", "method": {"name": "r²SCAN+U (U = 1.7 eV on Mn and 1 eV on Np)", "program": "dft", "known_error": "On 18 oxides and halides of Np and Pu in our tests, each left out of the fit of its elements' energies, it missed measured formation enthalpies by 0.04 eV per atom on average, but, partly against estimated enthalpies, it put some halides 0.05 to 0.27 too low."}, "notes": ["A learned potential took the relaxation's first steps, and DFT finished it. No distortion of lower symmetry was looked for, except any that an order of spins or orbitals brings, so the crystal may be unstable against one.", "The values with spin–orbit coupling rest on a further run, with no atom moved and the spins started along c. All the others leave it out.", "The hull is built from a list of measured and predicted phases of these elements, in the same method. Most of those were relaxed by a learned potential and then loosely by DFT, which in a few left the potential's cell as it was.", "The energies of the metals with a U, and of O₂, F₂ and Cl₂, each have a shift that is fitted to measured formation enthalpies.", "The formation energy is relative to bcc K, Mn's fitted energy, Np's fitted energy and O₂'s fitted energy.", "Our list of phases has no other structure of this formula, so none was compared.", "Neptunium has no stable isotope, so this crystal is radioactive.", "The formation energy isn't corrected for spin–orbit coupling.", "In our tests on oxides, the gap in r²SCAN with a U missed measured ones by 0.5 eV on average, and was about as often too wide as too narrow.", "With spin–orbit coupling a gap in r²SCAN+U is usually too narrow, so it needn't be nearer the real one than the gap without.", "r²SCAN+U can choose the wrong magnetic order, or give one to a crystal that really has none."], "caution": "Some of these results are doubtful; see the notes after them.", "structure": {"cell": {"a": 5.244, "c": 5.911}, "sites": [["K", "1a", 0, 0, 0], ["Mn", "1d", "1/3", "2/3", 0.5], ["Np", "1f", "2/3", "1/3", 0.5], ["O", "6l", 0.0152, 0.3831, 0.6781]], "relaxed_in": "r²SCAN+U (U = 1.7 eV on Mn and 1 eV on Np)", "before_relaxation": {"source": "a calculated one from the Alexandria database", "space_group": "P312", "cell": {"a": 5.32, "c": 5.995}, "sites": [["K", "1a", 0, 0, 0], ["Mn", "1d", "1/3", "2/3", 0.5], ["Np", "1f", "2/3", "1/3", 0.5], ["O", "6l", 0.0121, 0.3845, 0.679]]}}, "values": {"formation_energy_eV_per_atom": -2.203, "energy_above_hull_meV_per_atom": 130, "band_gap_eV": 1.33, "gap_is_direct": true, "least_direct_gap_eV": 1.33, "density_g_per_cm3": 5.04, "volume_Å3_per_atom": 15.64, "magnetic_order": "ferromagnetic", "kind_of_order_is_decided_in_this_method": false, "net_moment_μB_per_formula_unit": 3.0, "band_gap_with_spin_orbit_eV": 0.98, "dimensions_of_bonding": 3, "is_polar": false, "nearest_neighbours_Å": {"Mn–O": 1.9, "Np–O": 2.01, "K–O": 2.74}, "neighbours": {"K": "6 O at 2.74 Å [KO₆ octahedron, angles 77 to 105°]", "Mn": "6 O at 1.90 Å [MnO₆ octahedron, angles 81 to 95°]", "Np": "6 O at 2.01 Å [NpO₆ octahedron, angles 76 to 95°]", "O": "1 Mn at 1.90 Å, 1 Np at 2.01 Å and 1 K at 2.74 Å"}, "shortest_distances_of_other_pairs_Å": {"Mn–Np": 3.03}, "lowest_mixture_of_other_formulas": [{"formula": "K2Np2O7", "space_group": "Imma", "share_of_atoms": 0.611, "formation_energy_eV_per_atom": -2.816, "structure_is_from": "Alexandria"}, {"formula": "MnO2", "space_group": "P4_2/mnm", "share_of_atoms": 0.333, "formation_energy_eV_per_atom": -1.836, "structure_is_from": "the Materials Project"}, {"formula": "O2", "share_of_atoms": 0.056}], "energy_above_that_mixture_meV_per_atom": 130}, "notes_on_the_results": {"notes": ["The lowest orders that were compared lie within 1 meV per magnetic atom of each other, so in this method the crystal would order only below about 10 K, if at all, unless other pairs of spins couple more strongly.", "Through its 6 O, Mn shares edges with 3 Np. Through its 6 O, Np shares edges with 3 Mn. That count leaves out K.", "The magnetic order is undecided, since the lowest states are too close to rank with confidence.", "Occupations of the d and f shells' natural orbitals, out of 1 for each spin, with U = 1.7 eV on Mn and 1 eV on Np: Mn, majority 0.99 × 2, 0.98, 0.49 × 2 and minority 0.33 × 2, 0.15 × 2, 0.12; Np, majority 0.41 × 3, 0.21, 0.19 × 2, 0.06 and minority 0.41, 0.37 × 2, 0.19, 0.17 × 2, 0.05.", "The band gap is direct, at A. Both edges of the gap belong to the majority spin. The valence bands are as high at a point near k = (0, 0, 0.29), to within 0.01 eV. Here k is in the reciprocal axes of the conventional cell."]}, "run_times": {"relaxation_and_ground_state": ["The learned potential PET-OMat, first guess at the structure, which DFT may not use (9 atoms): 9 s on 4 vCPUs (AMD EPYC).", "r²SCAN+U single point, 8 runs: from 9 s (9 atoms, 4×4×4 k-mesh, light settings) to 53 s (9 atoms, 392 k-points, spin-polarised) on 4 vCPUs (Intel Xeon), summing to 4.1 min.", "r²SCAN+U single point, 2 runs (spin-polarised): 23 s (18 atoms, 196 k-points) and 27 s (9 atoms, 81 k-points) on 16 vCPUs (Intel Xeon).", "r²SCAN+U relaxation (9 atoms, 81 k-points, spin-polarised, 5 steps): 76 s on 4 vCPUs (Intel Xeon).", "r²SCAN+U single point with band energies (9 atoms, 392 k-points, bands at 68 k-points, spin-polarised): 23 s on 16 vCPUs (Intel Xeon).", "r²SCAN+U single point with band energies, 2 runs (9 atoms, spin-polarised): 28 s (4×4×4 k-mesh, bands at 10 k-points) and 66 s (392 k-points, bands at 16 k-points) on 4 vCPUs (Intel Xeon).", "r²SCAN+U+SOC single point with band energies (9 atoms, 4×4×4 k-mesh, bands at 10 k-points): 2.3 min on 4 vCPUs (Intel Xeon).", "r²SCAN+U+SOC single point with band energies (9 atoms, 4×4×4 k-mesh, with a search for the band edges over many further k-points): 82 s on 16 vCPUs (Intel Xeon).", "Together these used 79 vCPU-minutes."]}}